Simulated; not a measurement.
{"formula": "FeN", "space_group": "F-43m", "property": "pair of antisites", "of": {"defect": "Fe and N on each other's sites", "charge": 0}, "method": {"name": "r²SCAN supercell, relaxed in a fixed cell", "program": "dft", "known_error": "It wasn't checked against measurement; in our tests larger cells changed it by up to 0.52 eV, and may change it by more where the two atoms aren't neighbours or leave their sites."}, "notes": ["Two nearby atoms of unlike elements, from among Fe and N, were exchanged in an antiferromagnetic supercell of 96 atoms that repeats every 10.4 Å, and all atoms were relaxed in the fixed cell.", "This functional tends to spread electrons that may really be localised, with a distortion and a deep level, and no starting structure was made to localise a single one.", "Only the neutral defect was calculated, though in a crystal with a gap a charged one may cost less.", "The remaining notes are on the crystal's structure and ground state.", "r²SCAN can choose the wrong magnetic order, or give one to a crystal that really has none."], "caution": "The crystal's structure or ground state is in some doubt; see the notes after the results.", "values": {"energy_to_exchange_two_nearby_atoms_eV": 6.95}, "structure": {"cell": {"a": 4.441}, "sites": [["Fe", "4a", 0, 0, 0], ["N", "4c", 0.25, 0.25, 0.25]], "relaxed_in": "r²SCAN", "starting_structure": "a measured one from the Crystallography Open Database"}, "ground_state": {"method": "r²SCAN", "program": "dft", "energy_above_hull_meV_per_atom": 0, "magnetic_order": "antiferromagnetic"}, "notes_on_the_results": {"notes": ["The cheapest pair that stays exchanged is Fe–N (1.92 Å), whose exchange takes 6.95 eV.", "The mean distance to the atoms that were nearest to each site goes from 1.92 to 1.60 Å with N on Fe's site (1 Fe and 3 N, which end at 1.47 to 1.97 Å) and from 1.92 to 2.28 Å with Fe on N's site (1 N and 3 Fe, which end at 1.97 to 2.43 Å). Those atoms are each site's nearest before the swap, and needn't be so afterwards. The distances that shorten by 0.4 Å or more, to under 3.6 Å, are 3 N–N from 1.92 to 1.48 Å, 1 Fe–N from 3.15 to 2.74 Å and 3 N–N from 3.14 to 2.47 Å.", "The exchanged atoms' moments: Fe +2.8 μB, against −3.2 on its own site. Each is counted in a sphere whose size follows the atom's shortest bond, so part of a change can come from that. It has a net moment of 6.73 μB. This cell's electrons don't divide between the spins in whole numbers, as a lone defect's would, so its moment is unsure. The crystal's gap in r²SCAN is 0.13 eV, and the swap leaves 3.0 electrons in the conduction band or near it. Electrons or holes crowd the band of so small a cell, and an estimate of that, 0.24 eV, has been taken off the energy. Even so, the swap's energy can lie 0.5 eV from a lone one's.", "A learned potential (PET-OMat) finds that Fe–N (1.92 Å) goes back, so DFT started that pair from the undistorted crystal. Fe–N (3.67 Å) and Fe–N (3.69 Å) don't count, since on relaxing one of the two atoms goes back to its own site. But the exchange of Fe–N (3.69 Å) then leaves another defect, with an atom of Fe 1.9 Å from the nearest Fe site. That takes only about 6.3 eV, on the relaxation's k-points and with no further check, so the crystal may disorder more easily than its swap suggests. The relaxation kept any symmetry that the pair has, which may be all that stops its atoms from going back.", "The remaining notes are on the crystal's structure and ground state.", "Its volume ends 10% larger than in the measured structure from which it began, which is beyond the usual error.", "In its magnetic order, a distortion strains the crystal by up to 0.3%, which is averaged out in the structure that is given.", "Calculated moments can open a gap as narrow as this crystal's in one that is really a metal, as r²SCAN's do in TaSe₂, though a real gap may also be wider."]}, "run_times": {"this_property": ["The learned potential PET-OMat, relaxations of a supercell with an antisite pair, 2 runs (96 atoms): 53 s (1 defect position) and 98 s (2 defect positions) on 16 vCPUs (AMD EPYC).", "r²SCAN relaxation in a fixed cell, 6 runs (96 atoms, 18 k-points, spin-polarised): from 6.9 min (6 steps) to 40 min (40 steps) on 16 vCPUs (Intel Xeon), summing to 2.2 h.", "r²SCAN single point, 11 runs (96 atoms, spin-polarised): from 2.4 min to 12 min (both of those: 18 k-points) on 16 vCPUs (Intel Xeon), summing to 55 min.", "r²SCAN single point, 2 runs (8 atoms, spin-polarised): 28 s (216 k-points) and 46 s (576 k-points) on 4 vCPUs (Intel Xeon).", "Together these used 50 vCPU-hours.", "Its runs, timed or not, include those on the perfect crystal."]}}